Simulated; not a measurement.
{"formula": "Ba2TiO4", "space_group": "P2_1/c", "property": "Bader charges", "method": {"name": "r²SCAN, with Bader's analysis of the density", "program": "our DFT code", "known_error": "In our tests on over 100 crystals, our DFT code's and VASP's mean charges of an element differed by 0.01 e in the median, and by about 0.3 e at most, in perchlorates, where our DFT code's match a calculation with all the electrons."}, "notes": ["A Bader charge is not an oxidation state: in a salt it's usually smaller, and in an alloy it also counts how the atoms share the space.", "Our own script averages the atoms' charges, and gives any maximum of the density on a bond between two like atoms of a non-metal or metalloid to those atoms.", "The remaining notes are on the crystal's structure and ground state.", "In a wide-gap oxide of Ti, V, Nb, Ta, Mo or W, the gap in r²SCAN is typically 0 to 15% below the measured edge of absorption, by our tests."], "structure": {"cell": {"a": 6.147, "b": 7.682, "c": 11.873, "beta": 117.45}, "sites": [["Ba", "4e", 0.0252, -0.0011, 0.3007], ["Ba", "4e", 0.3069, 0.1595, 0.0744], ["Ti", "4e", 0.3434, 0.72, 0.0828], ["O", "4e", 0.1425, 0.6754, 0.6375], ["O", "4e", 0.2591, 0.6813, 0.428], ["O", "4e", 0.2791, 0.0091, 0.5656], ["O", "4e", 0.3336, 0.2397, 0.8116]], "relaxed_in": "r²SCAN", "starting_structure": "a measured one from the Crystallography Open Database"}, "values": {"mean_charges_e": {"Ba": 1.58, "Ti": 2.14, "O": -1.33}, "mean_basin_volumes_Å3": {"Ba": 24.4, "Ti": 8.2, "O": 16.8}}, "ground_state": {"method": "r²SCAN", "program": "our DFT code", "energy_above_hull_meV_per_atom": 0, "magnetic_order": "none"}, "run_times": {"this_property": ["Our DFT code, r²SCAN single point with Bader charges (28 atoms, 80 k-points): 17 s on 16 vCPUs (Intel Xeon)."]}}